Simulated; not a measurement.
{"formula": "Sr3Ca12La", "space_group": "P4/mmm", "property": "altermagnetism and spin splitting", "method": {"name": "r²SCAN", "program": "dft", "known_error": "Its classing of a given order agreed with a second analysis for all 137 antiferromagnets in our tests, so it is as sure as the calculated order and structure."}, "notes": ["In the calculated order, spins are opposed in all of the La–La pairs at 5.70 Å and in none at 8.06 Å. The real crystal's pattern can be another.", "The remaining notes are on the crystal's structure and ground state.", "r²SCAN can give a metal moments that are too large, or that the real one lacks, and can choose the wrong order."], "values": {"is_altermagnet": false, "largest_spin_moment_within_a_sphere_μB": 0.92}, "structure": {"cell": {"a": 5.696, "c": 22.451}, "sites": [["Sr", "1a", 0, 0, 0], ["Sr", "2g", 0, 0, 0.2561], ["Ca", "1c", 0.5, 0.5, 0], ["Ca", "1d", 0.5, 0.5, 0.5], ["Ca", "2h", 0.5, 0.5, 0.2541], ["Ca", "4i", 0, 0.5, 0.1278], ["Ca", "4i", 0, 0.5, 0.3823], ["La", "1b", 0, 0, 0.5]], "relaxed_in": "r²SCAN", "starting_structure": "a calculated one from the Alexandria database"}, "ground_state": {"method": "r²SCAN", "program": "dft", "energy_above_hull_meV_per_atom": 26, "magnetic_order": "antiferromagnetic"}, "notes_on_the_results": {"notes": ["It isn't an altermagnet, since a translation takes one spin's atoms to the other's, which makes the two spins' bands the same at every k-point. None of the orders that were searched is one."]}}